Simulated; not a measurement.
{"formula": "C10H24CuN4O14", "space_group": "P-1", "property": "magnetic ordering temperature, exchange couplings and magnons", "method": {"name": "r²SCAN+rVV10 fit to collinear orders' energies, with a classical Monte Carlo", "program": "The DFT code and UppASD 6.0.2", "known_error": "Our tests had too few crystals with such spins to give its error."}, "notes": ["These values belong to the calculated collinear order, which may well not be the real one, and another order would have others.", "The couplings are from the energies of collinear orders, with the relaxed crystal held. 14 runs were made, in cells of up to 106 atoms. The k-meshes have 12 points.", "The remaining notes are on the crystal's structure and ground state.", "r²SCAN binds monovalent Cu in oxides too weakly against divalent Cu and the metal, by about 0.1 eV for each Cu atom in our test against measurement. So it makes Cu₂O unstable against CuO and Cu, though the real one is stable.", "Without a U, the gap in r²SCAN+rVV10 of a compound with moments on an open d shell can be several times too narrow.", "r²SCAN+rVV10 can choose the wrong magnetic order, or give one to a crystal that really has none."], "caution": "Some of these results are doubtful; see the notes after them.", "values": {"curie_temperature_K": null}, "structure": {"cell": {"a": 6.582, "b": 7.501, "c": 10.055, "alpha": 72.33, "beta": 85.34, "gamma": 69.85}, "sites": [["N", "2i", 0.0664, 0.2915, 0.3857], ["N", "2i", 0.4759, 0.3804, 0.3788], ["H", "2i", -0.0336, 0.4387, 0.3507], ["H", "2i", -0.0266, 0.2018, 0.3966], ["H", "2i", 0.1232, 0.2696, 0.4844], ["H", "2i", 0.1783, 0.3804, 0.9215], ["H", "2i", 0.1825, 0.2397, 0.1947], ["H", "2i", 0.2159, 0.5766, 0.9158], ["H", "2i", 0.2603, 0.5359, 0.2099], ["H", "2i", 0.3532, 0.0879, 0.3425], ["H", "2i", 0.3371, 0.8179, 0.2087], ["H", "2i", 0.398, 0.7443, 0.5772], ["H", "2i", 0.4891, 0.3489, 0.179], ["H", "2i", 0.5298, 0.2241, 0.9182], ["Cu", "1a", 0, 0, 0], ["C", "2i", 0.1337, 0.1909, 0.7529], ["C", "2i", 0.1399, 0.989, 0.7404], ["C", "2i", 0.248, 0.2391, 0.2908], ["C", "2i", 0.3695, 0.3854, 0.2566], ["C", "2i", 0.428, 0.5272, 0.4356], ["O", "2i", 0.0695, 0.2221, 0.8693], ["O", "2i", 0.1039, 0.8693, 0.8527], ["O", "2i", 0.1756, 0.9574, 0.6254], ["O", "2i", 0.1858, 0.3091, 0.6523], ["O", "2i", 0.2781, 0.433, 0.9504], ["O", "2i", 0.2856, 0.6924, 0.3946], ["O", "2i", 0.3547, 0.8788, 0.1102]], "relaxed_in": "r²SCAN+rVV10", "starting_structure": "a measured one from the Crystallography Open Database"}, "ground_state": {"method": "r²SCAN+rVV10", "program": "dft", "energy_above_hull_meV_per_atom": 117, "magnetic_order": "ferromagnetic", "kind_of_order_is_decided_in_this_method": false}, "notes_on_the_results": {"notes": ["The fit is too poor for any of the figures below to be given as a value. Such a misfit comes from couplings of more than two spins, from orbitals that are filled differently in different orders, or from longer couplings than could be fitted.", "They are fitted to E = −Σ J e·e over pairs of unit vectors, so a positive J favours parallel spins. There are 4 couplings, out to 10.1 Å, which take in those of longer bonds. Of the couplings, 2 are too small to tell from none, and taken as none. The fit misses the energies by 0.00 meV per spin, where those energies span 0.00 meV per spin. The spins are Cu 1.0 μB, by the orders' net moments.", "No coupling reaches 0.01 meV, so its spins are as good as free, and there are no values.", "The remaining notes are on the crystal's structure and ground state.", "The crystal's relaxation moved far from the starting structure.", "Its volume ends 6% smaller than in the measured structure from which it began. The calculation leaves out thermal and zero-point expansion.", "The magnetic order is undecided, since the lowest states are too close to rank with confidence."]}, "run_times": {"this_property": ["r²SCAN+rVV10 single point, 14 runs (106 atoms, 12 k-points, spin-polarised): 11 to 49 s each on 16 vCPUs, summing to 5.7 min."]}}